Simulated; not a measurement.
{"formula": "Y3MgSc3Se8", "space_group": "R-3m", "property": "Bader charges", "method": {"name": "r²SCAN, with Bader's analysis of the density", "program": "our DFT code", "known_error": "In our tests on over 100 crystals, our DFT code's and VASP's mean charges of an element differed by 0.01 e in the median, and by about 0.3 e at most, in perchlorates, where our DFT code's match a calculation with all the electrons."}, "notes": ["Sites are numbered by element in the order of the structure's list, and are given only where an element's atoms differ by 0.05 e or more.", "A Bader charge is not an oxidation state: in a salt it's usually smaller, and in an alloy it also counts how the atoms share the space.", "Our own script averages the atoms' charges, and gives any maximum of the density on a bond between two like atoms of a non-metal or metalloid to those atoms.", "Electrons between the atoms, as in an electride, count as an atom's unless the density has a maximum there."], "values": {"mean_charges_e": {"Y": 1.8, "Mg": 1.69, "Sc": 1.65, "Se": -1.5}, "charges_of_unlike_sites_e": {"Se1": -1.6, "Se2": -1.47}, "mean_basin_volumes_Å3": {"Y": 15.5, "Mg": 6.0, "Sc": 11.5, "Se": 32.7}}, "structure": {"cell": {"a": 7.879, "c": 19.471}, "sites": [["Y", "9d", 0.5, 0, 0.5], ["Mg", "3a", 0, 0, 0], ["Sc", "9e", 0.5, 0, 0], ["Se", "6c", 0, 0, 0.255], ["Se", "18h", 0.166, 0.834, 0.5879]], "relaxed_in": "r²SCAN", "starting_structure": "a calculated one from the Alexandria database"}, "ground_state": {"method": "r²SCAN", "program": "our DFT code", "energy_above_hull_meV_per_atom": 24, "magnetic_order": "none"}, "run_times": {"this_property": ["Our DFT code, r²SCAN single point with Bader charges (15 atoms, 320 k-points): 16 s on 16 vCPUs (Intel Xeon)."]}}